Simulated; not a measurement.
{"formula": "Ga3AlO6", "space_group": "P-1", "property": "shifts of the vibrations at Γ with pressure", "method": {"name": "harmonic modes at Γ, from force constants by perturbation theory in r²SCAN, in cells with 2% less and more volume, with the shape and atoms relaxed", "program": "The DFT code, with our own scripts for the modes and their slopes", "known_error": "In our tests on 14 insulators without moments, half of 62 measured slopes, all under 10 cm⁻¹ per GPa, were met within 0.4, and nine in ten within 1.1."}, "notes": ["A Grüneisen parameter is −d ln ν/d ln V, and a slope is that times the frequency over the bulk modulus, both at zero pressure and 0 K.", "In our tests, two codes' Grüneisen parameters differed by up to 0.15 for lines above 170 cm⁻¹, and mostly by up to 0.4 for those from 90 to 150, and none under 90 was compared. For a line near 90 cm⁻¹ that pressure softens fast, they were −5.9 and −4.4.", "Polar modes are taken at their transverse frequencies.", "The cell's angles change too, so the axes' changes needn't add up to the volume's.", "The remaining notes are on the crystal's structure and ground state.", "The gap in r²SCAN is typically 20 to 30% too narrow, by our tests."], "values": {"highest_mode_slope_cm-1_per_GPa": 4.7, "highest_mode_gruneisen_parameter": 1.13, "least_gruneisen_parameter_of_modes_from_50_cm-1": -0.8, "modes": [{"frequency_cm-1": 117, "symmetry": "Ag", "allowed_in": "Raman", "gruneisen_parameter": -0.8, "slope_cm-1_per_GPa": -0.5, "kinetic_energy_and_motion": "Ga 86%"}, {"frequency_cm-1": 123, "symmetry": "Ag", "allowed_in": "Raman", "gruneisen_parameter": 0.6, "slope_cm-1_per_GPa": 0.4, "kinetic_energy_and_motion": "Ga 88%"}, {"frequency_cm-1": 145, "symmetry": "Au", "allowed_in": "infrared", "gruneisen_parameter": -0.3, "slope_cm-1_per_GPa": -0.2, "kinetic_energy_and_motion": "Ga 80%, O 17%"}, {"frequency_cm-1": 156, "symmetry": "Ag", "allowed_in": "Raman", "gruneisen_parameter": 0.3, "slope_cm-1_per_GPa": 0.3, "kinetic_energy_and_motion": "Ga 87%"}, {"frequency_cm-1": 167, "symmetry": "Au", "allowed_in": "infrared", "gruneisen_parameter": 0.1, "slope_cm-1_per_GPa": 0.1, "kinetic_energy_and_motion": "Ga 84%"}, {"frequency_cm-1": 169, "symmetry": "Ag", "allowed_in": "Raman", "gruneisen_parameter": 1.5, "slope_cm-1_per_GPa": 1.3, "kinetic_energy_and_motion": "Ga 78%"}, {"frequency_cm-1": 177, "symmetry": "Ag", "allowed_in": "Raman", "gruneisen_parameter": 0.57, "slope_cm-1_per_GPa": 0.5, "kinetic_energy_and_motion": "Ga 85%"}, {"frequency_cm-1": 184, "symmetry": "Au", "allowed_in": "infrared", "gruneisen_parameter": 0.29, "slope_cm-1_per_GPa": 0.3, "kinetic_energy_and_motion": "Ga 65%, O 24%"}, {"frequency_cm-1": 202, "symmetry": "Ag", "allowed_in": "Raman", "gruneisen_parameter": 0.6, "slope_cm-1_per_GPa": 0.7, "kinetic_energy_and_motion": "Ga 69%, O 19%"}, {"frequency_cm-1": 204, "symmetry": "Au", "allowed_in": "infrared", "gruneisen_parameter": 0.51, "slope_cm-1_per_GPa": 0.6, "kinetic_energy_and_motion": "Ga 74%, O 22%"}, {"frequency_cm-1": 211, "symmetry": "Ag", "allowed_in": "Raman", "gruneisen_parameter": 0.84, "slope_cm-1_per_GPa": 0.9, "kinetic_energy_and_motion": "Ga 62%, O 34%"}, {"frequency_cm-1": 216, "symmetry": "Ag", "allowed_in": "Raman", "gruneisen_parameter": 0.95, "slope_cm-1_per_GPa": 1.1, "kinetic_energy_and_motion": "Ga 47%, O 37%, Al 16%"}, {"frequency_cm-1": 224, "symmetry": "Au", "allowed_in": "infrared", "gruneisen_parameter": 0.0, "slope_cm-1_per_GPa": 0.0, "kinetic_energy_and_motion": "Ga 48%, O 44%"}, {"frequency_cm-1": 237, "symmetry": "Au", "allowed_in": "infrared", "gruneisen_parameter": 0.48, "slope_cm-1_per_GPa": 0.6, "kinetic_energy_and_motion": "Ga 59%, O 32%"}, {"frequency_cm-1": 256, "symmetry": "Ag", "allowed_in": "Raman", "gruneisen_parameter": 0.82, "slope_cm-1_per_GPa": 1.1, "kinetic_energy_and_motion": "Ga 44%, O 34%, Al 21%"}, {"frequency_cm-1": 282, "symmetry": "Ag", "allowed_in": "Raman", "gruneisen_parameter": 0.51, "slope_cm-1_per_GPa": 0.8, "kinetic_energy_and_motion": "O 86%"}, {"frequency_cm-1": 290, "symmetry": "Au", "allowed_in": "infrared", "gruneisen_parameter": 0.09, "slope_cm-1_per_GPa": 0.1, "kinetic_energy_and_motion": "O 75%, Ga 22%"}, {"frequency_cm-1": 301, "symmetry": "Au", "allowed_in": "infrared", "gruneisen_parameter": 0.05, "slope_cm-1_per_GPa": 0.1, "kinetic_energy_and_motion": "O 56%, Ga 43%"}, {"frequency_cm-1": 307, "symmetry": "Au", "allowed_in": "infrared", "gruneisen_parameter": 1.99, "slope_cm-1_per_GPa": 3.3, "kinetic_energy_and_motion": "O 82%, Ga 18%; stretches Ga–O"}, {"frequency_cm-1": 318, "symmetry": "Ag", "allowed_in": "Raman", "gruneisen_parameter": 0.85, "slope_cm-1_per_GPa": 1.4, "kinetic_energy_and_motion": "O 86%"}, {"frequency_cm-1": 329, "symmetry": "Au", "allowed_in": "infrared", "gruneisen_parameter": 0.97, "slope_cm-1_per_GPa": 1.7, "kinetic_energy_and_motion": "O 73%, Ga 19%"}, {"frequency_cm-1": 336, "symmetry": "Au", "allowed_in": "infrared", "gruneisen_parameter": 0.54, "slope_cm-1_per_GPa": 1.0, "kinetic_energy_and_motion": "O 63%, Ga 25%"}, {"frequency_cm-1": 337, "symmetry": "Ag", "allowed_in": "Raman", "gruneisen_parameter": 1.04, "slope_cm-1_per_GPa": 1.9, "kinetic_energy_and_motion": "Ga 76%, O 23%"}, {"frequency_cm-1": 365, "symmetry": "Au", "allowed_in": "infrared", "gruneisen_parameter": 0.97, "slope_cm-1_per_GPa": 1.9, "kinetic_energy_and_motion": "Ga 41%, Al 33%, O 26%"}, {"frequency_cm-1": 368, "symmetry": "Ag", "allowed_in": "Raman", "gruneisen_parameter": 1.61, "slope_cm-1_per_GPa": 3.2, "kinetic_energy_and_motion": "O 96%"}, {"frequency_cm-1": 391, "symmetry": "Ag", "allowed_in": "Raman", "gruneisen_parameter": 1.38, "slope_cm-1_per_GPa": 2.9, "kinetic_energy_and_motion": "O 77%"}, {"frequency_cm-1": 397, "symmetry": "Ag", "allowed_in": "Raman", "gruneisen_parameter": 1.06, "slope_cm-1_per_GPa": 2.2, "kinetic_energy_and_motion": "O 54%, Al 27%, Ga 19%"}, {"frequency_cm-1": 401, "symmetry": "Au", "allowed_in": "infrared", "gruneisen_parameter": 1.54, "slope_cm-1_per_GPa": 3.3, "kinetic_energy_and_motion": "O 62%, Ga 21%, Al 17%"}, {"frequency_cm-1": 402, "symmetry": "Ag", "allowed_in": "Raman", "gruneisen_parameter": 2.04, "slope_cm-1_per_GPa": 4.4, "kinetic_energy_and_motion": "O 50%, Al 36%; stretches Al–O and Ga–O"}, {"frequency_cm-1": 441, "symmetry": "Au", "allowed_in": "infrared", "gruneisen_parameter": 1.09, "slope_cm-1_per_GPa": 2.6, "kinetic_energy_and_motion": "O 75%, Ga 21%; stretches Ga–O"}, {"frequency_cm-1": 448, "symmetry": "Ag", "allowed_in": "Raman", "gruneisen_parameter": 0.88, "slope_cm-1_per_GPa": 2.1, "kinetic_energy_and_motion": "O 62%, Ga 24%"}, {"frequency_cm-1": 458, "symmetry": "Au", "allowed_in": "infrared", "gruneisen_parameter": 1.28, "slope_cm-1_per_GPa": 3.1, "kinetic_energy_and_motion": "Al 42%, O 40%, Ga 18%"}, {"frequency_cm-1": 469, "symmetry": "Ag", "allowed_in": "Raman", "gruneisen_parameter": 1.67, "slope_cm-1_per_GPa": 4.2, "kinetic_energy_and_motion": "O 93%"}, {"frequency_cm-1": 469, "symmetry": "Au", "allowed_in": "infrared", "gruneisen_parameter": 1.43, "slope_cm-1_per_GPa": 3.6, "kinetic_energy_and_motion": "O 76%, Al 17%; stretches Ga–O"}, {"frequency_cm-1": 484, "symmetry": "Ag", "allowed_in": "Raman", "gruneisen_parameter": 1.15, "slope_cm-1_per_GPa": 3.0, "kinetic_energy_and_motion": "Al 44%, O 40%, Ga 16%"}, {"frequency_cm-1": 498, "symmetry": "Au", "allowed_in": "infrared", "gruneisen_parameter": 1.52, "slope_cm-1_per_GPa": 4.1, "kinetic_energy_and_motion": "O 67%, Al 21%; stretches Al–O"}, {"frequency_cm-1": 504, "symmetry": "Au", "allowed_in": "infrared", "gruneisen_parameter": 1.29, "slope_cm-1_per_GPa": 3.5, "kinetic_energy_and_motion": "Al 56%, O 40%; stretches Al–O"}, {"frequency_cm-1": 510, "symmetry": "Ag", "allowed_in": "Raman", "gruneisen_parameter": 1.13, "slope_cm-1_per_GPa": 3.1, "kinetic_energy_and_motion": "O 73%, Al 18%"}, {"frequency_cm-1": 516, "symmetry": "Ag", "allowed_in": "Raman", "gruneisen_parameter": 1.38, "slope_cm-1_per_GPa": 3.8, "kinetic_energy_and_motion": "O 52%, Al 45%; stretches Al–O"}, {"frequency_cm-1": 549, "symmetry": "Au", "allowed_in": "infrared", "gruneisen_parameter": 1.37, "slope_cm-1_per_GPa": 4.0, "kinetic_energy_and_motion": "O 92%; stretches Ga–O"}, {"frequency_cm-1": 583, "symmetry": "Au", "allowed_in": "infrared", "gruneisen_parameter": 1.95, "slope_cm-1_per_GPa": 6.1, "kinetic_energy_and_motion": "O 83%; stretches Ga–O"}, {"frequency_cm-1": 588, "symmetry": "Ag", "allowed_in": "Raman", "gruneisen_parameter": 0.98, "slope_cm-1_per_GPa": 3.1, "kinetic_energy_and_motion": "O 95%"}, {"frequency_cm-1": 625, "symmetry": "Ag", "allowed_in": "Raman", "gruneisen_parameter": 1.48, "slope_cm-1_per_GPa": 4.9, "kinetic_energy_and_motion": "O 90%; stretches Ga–O"}, {"frequency_cm-1": 635, "symmetry": "Au", "allowed_in": "infrared", "gruneisen_parameter": 1.43, "slope_cm-1_per_GPa": 4.8, "kinetic_energy_and_motion": "O 94%; stretches Ga–O"}, {"frequency_cm-1": 647, "symmetry": "Ag", "allowed_in": "Raman", "gruneisen_parameter": 1.56, "slope_cm-1_per_GPa": 5.4, "kinetic_energy_and_motion": "O 89%; stretches Ga–O"}, {"frequency_cm-1": 651, "symmetry": "Ag", "allowed_in": "Raman", "gruneisen_parameter": 0.97, "slope_cm-1_per_GPa": 3.4, "kinetic_energy_and_motion": "O 86%; stretches Ga–O"}, {"frequency_cm-1": 662, "symmetry": "Au", "allowed_in": "infrared", "gruneisen_parameter": 0.94, "slope_cm-1_per_GPa": 3.3, "kinetic_energy_and_motion": "O 88%; stretches Ga–O"}, {"frequency_cm-1": 666, "symmetry": "Ag", "allowed_in": "Raman", "gruneisen_parameter": 1.49, "slope_cm-1_per_GPa": 5.3, "kinetic_energy_and_motion": "O 91%; stretches Ga–O"}, {"frequency_cm-1": 678, "symmetry": "Au", "allowed_in": "infrared", "gruneisen_parameter": 1.38, "slope_cm-1_per_GPa": 5.0, "kinetic_energy_and_motion": "O 93%; stretches Ga–O"}, {"frequency_cm-1": 678, "symmetry": "Ag", "allowed_in": "Raman", "gruneisen_parameter": 1.49, "slope_cm-1_per_GPa": 5.4, "kinetic_energy_and_motion": "O 91%; stretches Ga–O and Al–O"}, {"frequency_cm-1": 709, "symmetry": "Au", "allowed_in": "infrared", "gruneisen_parameter": 1.29, "slope_cm-1_per_GPa": 4.9, "kinetic_energy_and_motion": "O 95%; stretches Ga–O"}, {"frequency_cm-1": 719, "symmetry": "Ag", "allowed_in": "Raman", "gruneisen_parameter": 1.33, "slope_cm-1_per_GPa": 5.1, "kinetic_energy_and_motion": "O 94%; stretches Ga–O"}, {"frequency_cm-1": 729, "symmetry": "Au", "allowed_in": "infrared", "gruneisen_parameter": 1.27, "slope_cm-1_per_GPa": 4.9, "kinetic_energy_and_motion": "O 94%; stretches Ga–O"}, {"frequency_cm-1": 739, "symmetry": "Au", "allowed_in": "infrared", "gruneisen_parameter": 0.94, "slope_cm-1_per_GPa": 3.7, "kinetic_energy_and_motion": "O 95%; stretches Ga–O"}, {"frequency_cm-1": 753, "symmetry": "Ag", "allowed_in": "Raman", "gruneisen_parameter": 0.91, "slope_cm-1_per_GPa": 3.6, "kinetic_energy_and_motion": "O 96%; stretches Ga–O"}, {"frequency_cm-1": 754, "symmetry": "Au", "allowed_in": "infrared", "gruneisen_parameter": 1.19, "slope_cm-1_per_GPa": 4.8, "kinetic_energy_and_motion": "O 97%; stretches Ga–O"}, {"frequency_cm-1": 780, "symmetry": "Ag", "allowed_in": "Raman", "gruneisen_parameter": 1.13, "slope_cm-1_per_GPa": 4.7, "kinetic_energy_and_motion": "O 96%; stretches Ga–O"}], "bulk_modulus_GPa": 187, "percent_change_of_axes_for_1_percent_of_volume": {"a": 0.31, "b": 0.41, "c": 0.28}}, "structure": {"cell": {"a": 6.001, "b": 6.244, "c": 6.498, "alpha": 71.31, "beta": 62.51, "gamma": 76.06}, "sites": [["Ga", "2i", 0.0764, 0.3186, 0.1892], ["Ga", "2i", 0.1054, 0.1787, 0.7049], ["Ga", "2i", 0.401, 0.8149, 0.2957], ["Al", "2i", 0.4206, 0.6808, 0.8207], ["O", "2i", 0.0618, 0.6551, 0.0613], ["O", "2i", 0.1294, 0.9929, 0.248], ["O", "2i", 0.2335, 0.3286, 0.3884], ["O", "2i", 0.2851, 0.6709, 0.6145], ["O", "2i", 0.3706, 0.998, 0.7633], ["O", "2i", 0.4497, 0.352, 0.9365]], "relaxed_in": "r²SCAN", "starting_structure": "an ordered model of a disordered alloy, made by putting other elements into a structure from the Materials Project or the Crystallography Open Database and relaxing it with the learned potential PET-OMat"}, "ground_state": {"method": "r²SCAN", "program": "dft", "energy_above_hull_meV_per_atom": 3, "magnetic_order": "none"}, "notes_on_the_results": {"notes": ["A separate calculation of its harmonic spectrum, by frozen waves, found no imaginary mode at its own wavevectors."]}, "run_times": {"this_property": ["r²SCAN relaxation in a fixed cell, 9 runs (20 atoms, 210 k-points): from 8 s (1 step) to 33 s (5 steps) on 16 vCPUs (AMD EPYC), summing to 3.7 min.", "r²SCAN DFPT Γ-point phonons with their ground state, 3 runs (20 atoms, 48 k-points): 31 to 46 s each on 16 vCPUs (AMD EPYC), summing to 1.9 min.", "Together these used 89 vCPU-minutes."]}}